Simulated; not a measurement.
{"formula": "Ti2Rh2SbAs", "space_group": "Pm", "property": "point defect", "of": {"defect": "O on As's site", "site": ["As", "1a", 0.2455, 0, 0.2447]}, "method": {"name": "HSE06 supercell at one k-point, with the atoms held where r²SCAN left them after a search in PBEsol, and corrected for its size", "program": "VASP 6.6.1, with our DFT code for the band gap and the permittivities, and pydefect 0.10.1 for the correction"}, "notes": ["This method has missed carriers that trap themselves on low-spin Co in its oxides, so it may miss one on Rh here, and a level near a band edge may in truth be deeper.", "Only the nearest neighbours are listed, so longer bonds may be left out."], "caution": "Some of these results are doubtful; see the notes after them.", "values": {"host_band_gap_eV": 1.5, "stable_charges": [0, -1, -2, -3], "transition_levels": [{"charges": "0/-1", "above_valence_band_eV": null, "below_conduction_band_eV": null}, {"charges": "-1/-2", "above_valence_band_eV": 0.78, "below_conduction_band_eV": 0.72}, {"charges": "-2/-3", "above_valence_band_eV": 1.15, "below_conduction_band_eV": 0.35}]}, "structure": {"cell": {"a": 10.365, "b": 4.228, "c": 10.377, "beta": 109.5}, "sites": [["Ti", "1a", 0, 0, 0], ["Ti", "1a", 0.242, 0, 0.7521], ["Ti", "1a", 0.4932, 0, 0.4865], ["Ti", "1a", 0.7484, 0, 0.2462], ["Ti", "1b", 0.1203, 0.5, 0.363], ["Ti", "1b", 0.3678, 0.5, 0.1224], ["Ti", "1b", 0.6268, 0.5, 0.8768], ["Ti", "1b", 0.8684, 0.5, 0.6208], ["Rh", "1a", 0.2417, 0, 0.9986], ["Rh", "1a", 0.4967, 0, 0.7472], ["Rh", "1a", 0.7386, 0, 0.4892], ["Rh", "1a", 0.9984, 0, 0.2416], ["Rh", "1b", 0.1186, 0.5, 0.6287], ["Rh", "1b", 0.3684, 0.5, 0.3623], ["Rh", "1b", 0.6286, 0.5, 0.1279], ["Rh", "1b", 0.8779, 0.5, 0.8781], ["Sb", "1a", 0.4963, 0, 0.9988], ["Sb", "1a", 0.7474, 0, 0.7461], ["Sb", "1a", 0.9955, 0, 0.4949], ["Sb", "1b", 0.3691, 0.5, 0.6189], ["As", "1a", 0.2455, 0, 0.2447], ["As", "1b", 0.1212, 0.5, 0.8745], ["As", "1b", 0.6196, 0.5, 0.3692], ["As", "1b", 0.8733, 0.5, 0.1222]], "relaxed_in": "r²SCAN", "starting_structure": "a calculated one from the Open Quantum Materials Database"}, "ground_state": {"method": "r²SCAN", "program": "our DFT code", "energy_above_hull_meV_per_atom": 18, "magnetic_order": "none"}, "notes_on_the_results": {"notes": ["Charges from +1 to −3 were calculated, in a supercell of 72 atoms whose images lie 10.4 Å apart. There, at one mean-value k-point, away from Γ, VASP relaxed 25 defect structures with PBEsol, and then, with r²SCAN, the best at each charge that the defect held. A relaxation stops, often at its first step in the second functional, once it is predicted to gain under 4 meV more in the first or 8 meV in the second, and that gain is counted. One that runs out of steps may have up to 50 meV left. The size correction (after Kumagai and Oba) uses a static permittivity of 25 to 26 by axis. Of three sites it is on the one that is lowest at a charge of +1, by 0.03 and 0.04 eV in PBEsol. Its other charges were started only there, and on another site its levels may differ. Of the four sites that As has, only three were calculated.", "VASP then ran HSE06 on five of the defect's structures and on the perfect cell, with the atoms held. Those are the states that were stable in r²SCAN or might become so, and the hybrid hasn't tested any other charge. The valence-band top is the perfect cell's highest level, moved by r²SCAN's step from its k-point to the true top, and the gap of 1.5 eV is HSE06's by our DFT code. These values leave out spin–orbit coupling, which narrows the ground state's gap by 0.04 eV.", "A carrier is widely spread in the hybrid. In so small a cell its exchange with itself and the size correction then make its level too deep, so that isn't settled. In our tests such acceptors came out 0.15 to 0.35 eV deeper than measured.", "A charge of +1 isn't counted, since its last carriers are probably the band's own, which only so small a cell holds near the defect.", "As the Fermi level rises through the gap, the defect's charge seems to go from +1 to 0, then −1, then −2, then −3. (+1/0) isn't settled, and came out 0.04 eV above the valence-band top and 1.46 eV below the conduction-band bottom. (0/−1) isn't settled, and came out 0.58 eV above the valence-band top and 0.91 eV below the conduction-band bottom. (−1/−2) lies 0.78 eV above the valence-band top and 0.72 eV below the conduction-band bottom. (−2/−3) lies 1.15 eV above the valence-band top and 0.35 eV below the conduction-band bottom.", "Counting from the valence-band top, the study from r²SCAN's energies, in the same gap, has (0/−1) at 0.34 eV; (−1/−2) at 0.80 eV; (−2/−3) at 1.10 eV.", "At a charge of +1, it has 3 Ti at 1.94 to 2.63 Å and 3 Rh at 2.38 to 2.60 Å, where As had 4 Rh at 2.55 Å and 6 Ti at 2.93 to 2.96 Å (of which 3 Ti are now 3.74 to 3.97 Å away and 1 Rh is now 3.80 Å away), and lies 1.2 Å off the site. At a charge of 0, with one unpaired electron and 69% of the atoms' spin on four Ti, it has 3 Ti at 1.93 to 2.95 Å and 1 Rh at 2.22 Å, where As had 4 Rh at 2.55 Å and 6 Ti at 2.93 to 2.96 Å (of which 3 Ti are now 3.59 to 4.09 Å away and 3 Rh are now 2.77 to 3.89 Å away), and lies 1.4 Å off the site. At a charge of −1, it has 3 Ti at 1.90 to 2.97 Å and 2 Rh at 2.21 to 2.74 Å, where As had 4 Rh at 2.55 Å and 6 Ti at 2.93 to 2.96 Å (of which 3 Ti are now 3.62 to 4.19 Å away and 2 Rh are now 2.85 to 3.93 Å away), and lies 1.4 Å off the site. At a charge of −2, with one unpaired electron and 46% of the atoms' spin on two Ti, it has 3 Ti at 1.90 to 2.92 Å and 1 Rh at 2.18 Å, where As had 4 Rh at 2.55 Å and 6 Ti at 2.93 to 2.96 Å (of which 3 Ti are now 3.64 to 4.16 Å away and 3 Rh are now 2.84 to 3.98 Å away), and lies 1.5 Å off the site. At a charge of −3, it has 3 Ti at 1.91 to 2.77 Å and 2 Rh at 2.20 to 2.70 Å, where As had 4 Rh at 2.55 Å and 6 Ti at 2.93 to 2.96 Å (of which 3 Ti are now 3.67 to 4.12 Å away and 2 Rh are now 3.06 to 3.99 Å away), and lies 1.5 Å off the site.", "At a charge of +1 a carrier has a wide orbital, which in so small a cell gains up to 0.10 eV too much by exchange with itself, so it may be bound that much less.", "The remaining notes are on the crystal's structure and ground state.", "Without spin–orbit coupling, a narrow gap in r²SCAN of a compound of Sb, Te, Hg or Tl can be too wide as well as too narrow."], "on_the_method": {"known_error": "Twenty donors' levels were 0.13 eV from measured ones on average, but the eight deeper than 0.1 eV were 0.3 off and the worst 1.2."}}, "run_times": {"this_property": ["Our DFT code, r²SCAN single point (24 atoms, 24 k-points): 48 s on 4 vCPUs (Intel Xeon).", "Our DFT code, HSE06 single point with band energies (24 atoms, 48 k-points, bands at 3 k-points): 10 min on 32 vCPUs (Intel Xeon).", "Our DFT code, r²SCAN single point with band energies (24 atoms, 48 k-points, bands at 4 k-points): 10 s on 16 vCPUs (AMD EPYC).", "Our DFT code, r²SCAN DFPT Γ-point phonons, permittivity and Born charges with their ground state (24 atoms, 60 k-points, further k-points of its own for the field's response): 14 min on 16 vCPUs (Intel Xeon).", "pydefect, finite-size charge corrections, 30 runs: 2 to 4 s each on 4 vCPUs, summing to 65 s.", "Its runs, timed or not, include those on the perfect crystal, and the semilocal search for the defect's structures."]}}